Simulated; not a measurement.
{"series": "Guests in place of Ti at the metastable form of the coincidence interface of C54 TiSi2(001) with N-terminated TiN(111)", "what_changes": "the guest", "about": "These values are gathered from the members' own records, and the series may have further members that aren't given here. A pair of members is compared in the methods that have both. The methods disagree on it if two put it in opposite orders, each by more than any stated margin, and it's otherwise too close to tell if one is within that margin. Signs are counted likewise. A percentage is null where the mean size is within the margin. Agreement between methods doesn't show that they're right.", "quantities": [{"quantity": "segregation energy, in eV: the guest's lowest form at the interface less its lowest in the bulk, so negative where it's bound", "methods_and_checks": ["r²SCAN relaxations, from a learned potential's search, with the other methods as single points on those structures, scaled to their own lattices. They're at 0 K, with one guest in a small periodic cell. A guest is kept to its named sort of site, in the bulk too, though it may prefer another. In our tests on 6 cases at interfaces, twice the area moved the lowest segregation energy by 0.04 eV on average (8% of the mean size, and at most 0.11 eV), and the change in the work of separation by 0.07 eV on average (8% of the mean size, and at most 0.18 eV). Harder searches on other potentials found a form over 0.05 eV lower, in the bulk or at the interface, in none of 20 random cases, and on the faces in 4 of 20. None of those tests had a compound wire or SiO2. Too few measurements could be compared to pass or fail our segregation energies at interfaces. Against the only one, a loosely measured enthalpy at Al's interface with Al₂O₃, r²SCAN bound the guest too weakly, by 57% of the measured size. The clean interface already has Ti near a site of the crystal's Si (0.5 Å from the plane). Sites here are named by their atoms in the clean cell. So a guest or vacancy in such an atom's place is really on the other sublattice, and its binding includes that antisite's removal, while the other element in its place restores the crystal's order."], "members": [{"member": "Si in place of Ti", "note": "The clean interface is only metastable. ", "r²SCAN": -2.52, "PBEsol": -2.37, "RPBE": -2.28}, {"member": "S in place of Ti", "note": "The clean interface is only metastable. ", "r²SCAN": -2.56, "PBEsol": -2.16, "RPBE": -2.33}, {"member": "Cl in place of Ti", "note": "The clean interface is only metastable. ", "r²SCAN": -2.64, "PBEsol": -2.46, "RPBE": -2.56}], "agreement": {"margin": 0.05, "all methods": {"on_each_member's_sign": {"agree": 3, "disagree": 0}, "on_each_pair's_order": {"agree": 2, "disagree": 0, "too_close_to_tell": 1}}, "PBEsol against r²SCAN": {"on_each_member's_sign": {"agree": 3, "disagree": 0}, "on_each_pair's_order": {"agree": 2, "disagree": 0, "too_close_to_tell": 1}, "mean_difference": 0.243, "mean_absolute_difference_as_percent_of_the_mean_size": 9.5, "mean_absolute_difference_in_changes_between_members_as_percent_of_their_mean_size": 208.3}, "RPBE against r²SCAN": {"on_each_member's_sign": {"agree": 3, "disagree": 0}, "on_each_pair's_order": {"agree": 2, "disagree": 0, "too_close_to_tell": 1}, "mean_difference": 0.183, "mean_absolute_difference_as_percent_of_the_mean_size": 7.1, "mean_absolute_difference_in_changes_between_members_as_percent_of_their_mean_size": 133.3}}}, {"quantity": "change in the ideal work of separation, in eV for each guest, when the interface is parted into two free faces, with the guest on the face of the wire", "methods_and_checks": ["r²SCAN relaxations, from a learned potential's search, with the other methods as single points on those structures, scaled to their own lattices. They're at 0 K, with one guest in a small periodic cell. A guest is kept to its named sort of site, in the bulk too, though it may prefer another. In our tests on 6 cases at interfaces, twice the area moved the lowest segregation energy by 0.04 eV on average (8% of the mean size, and at most 0.11 eV), and the change in the work of separation by 0.07 eV on average (8% of the mean size, and at most 0.18 eV). Harder searches on other potentials found a form over 0.05 eV lower, in the bulk or at the interface, in none of 20 random cases, and on the faces in 4 of 20. None of those tests had a compound wire or SiO2. This sort missed its lab check, of the sign of a guest's effect on adhesion. With the guest in the lowest form that counted on either face, r²SCAN (in some cases r²SCAN+rVV10) had the right sign in 12 of 13 cases where it lowers a measured adhesion, and in 6 of 11 where it raises one (3 of 11 before we found values on oxides' faces unsound, and stopped counting them). With the guest kept on the wire's face those were 9 of 13 and 9 of 11. Most of the measurements are loose, and a bare face can be far more reactive than a real one. The clean interface already has Ti near a site of the crystal's Si (0.5 Å from the plane). Sites here are named by their atoms in the clean cell. So a guest or vacancy in such an atom's place is really on the other sublattice, and its binding includes that antisite's removal, while the other element in its place restores the crystal's order."], "members": [{"member": "Si in place of Ti", "note": "The clean interface is only metastable. Relaxed again without the guest, the host of the form on the TiSi2 ends in another form, 0.57 eV below the clean parted cell in r²SCAN. The guest's energies there count from that host. If it takes that form only once the guest has gone, they're too high by as much. Relaxed again without the guest, the host of the form on the TiN ends in another form, 0.72 eV below the clean parted cell in r²SCAN. The guest's energies there count from that host. If it takes that form only once the guest has gone, they're too high by as much. In r²SCAN, PBEsol and RPBE, on the faces, the cell without the guest is magnetic, and the guest can change its moments. In r²SCAN and RPBE, on the faces, the cell without the guest is magnetic, which may be an artefact. The clean TiSi2 parts more easily within itself, so this isn't where the joint would break, and its own atoms may also gain by staying on the other face. So its faces are metastable, and the value of a guest that disturbs them is unsure by up to about 1.8 eV.", "r²SCAN": -2.48, "PBEsol": -2.48, "RPBE": -2.37}, {"member": "S in place of Ti", "note": "The clean interface is only metastable. Relaxed again without the guest, the host of the form on the TiSi2 ends in another form, 0.43 eV below the clean parted cell in r²SCAN. The guest's energies there count from that host. If it takes that form only once the guest has gone, they're too high by as much. In r²SCAN, PBEsol and RPBE, on the faces, the cell without the guest is magnetic, and the guest can change its moments. The clean TiSi2 parts more easily within itself, so this isn't where the joint would break, and its own atoms may also gain by staying on the other face. So its faces are metastable, and the value of a guest that disturbs them is unsure by up to about 1.8 eV.", "r²SCAN": -5.14, "PBEsol": -5.24, "RPBE": -4.95}, {"member": "Cl in place of Ti", "note": "The clean interface is only metastable. Relaxed again without the guest, the host of the form on the TiSi2 ends in another form, 0.41 eV below the clean parted cell in r²SCAN. The guest's energies there count from that host. If it takes that form only once the guest has gone, they're too high by as much. In r²SCAN and RPBE, on the faces, the cell without the guest is magnetic, which may be an artefact. The clean TiSi2 parts more easily within itself, so this isn't where the joint would break, and its own atoms may also gain by staying on the other face. So its faces are metastable, and the value of a guest that disturbs them is unsure by up to about 1.8 eV.", "r²SCAN": -5.53, "PBEsol": -5.21, "RPBE": -5.28}], "agreement": {"margin": 0.05, "all methods": {"on_each_member's_sign": {"agree": 3, "disagree": 0}, "on_each_pair's_order": {"agree": 2, "disagree": 0, "too_close_to_tell": 1}}, "PBEsol against r²SCAN": {"on_each_member's_sign": {"agree": 3, "disagree": 0}, "on_each_pair's_order": {"agree": 2, "disagree": 0, "too_close_to_tell": 1}, "mean_difference": 0.0733, "mean_absolute_difference_as_percent_of_the_mean_size": 3.2, "mean_absolute_difference_in_changes_between_members_as_percent_of_their_mean_size": 13.8}, "RPBE against r²SCAN": {"on_each_member's_sign": {"agree": 3, "disagree": 0}, "on_each_pair's_order": {"agree": 3, "disagree": 0}, "mean_difference": 0.183, "mean_absolute_difference_as_percent_of_the_mean_size": 4.2, "mean_absolute_difference_in_changes_between_members_as_percent_of_their_mean_size": 4.6}}}]}